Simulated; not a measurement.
{"series": "on several surfaces: Si(OMe)₄ binds at X–H and loses OMe as MeOH", "what_changes": "the surface", "about": "These values are gathered from the members' own records, and the series may have further members that aren't given here. A pair of members is compared in the methods that have both. The methods disagree on it if two put it in opposite orders, each by more than any stated margin, and it's otherwise too close to tell if one is within that margin. Signs are counted likewise. A percentage is null where the mean size is within the margin. Agreement between methods doesn't show that they're right.", "quantities": [{"quantity": "the barrier from the lowest earlier minimum on the surface to the saddle, in eV", "methods_and_checks": [{"for": ["Si(100)-(2×1), with one H on each dimer atom"], "about": "Plane-wave PAW DFT on slabs in VASP 6.6.1, with no zero-point terms. A learned potential proposed the structures, r²SCAN+rVV10 converged them, and any other method is a single point on those. This sort of step hasn't been checked against measurements. Where 17 of our saddles' energies from the gas were set against experiments, mostly for small molecules on silicon and metals, r²SCAN+rVV10 was off by 0.38 eV on average (70% of their mean size), and too low in 16. On the same structures the error was 0.30 eV (55%) in rev-vdW-DF2, 0.28 eV (51%) in RPBE. These checks, and any counts of repeated searches, are from calculations in our DFT code, another code. On our DFT code's structures for 81 cases, VASP's barriers and energies differed from that code's by a mean 0.016 eV in r²SCAN+rVV10 (1.4% of their mean size), by 0.009 eV or less in HSE06-D3(BJ) and RPBE (under 1%), and by 0.031 eV in rev-vdW-DF2 (3%). In the 38 quickest of 64 cases that were repeated whole, r²SCAN+rVV10's values differed by a median 0.013 eV (1%). But three of those searches ended with another path or site, and had values up to fourfold, or 1.5 eV, apart. RPBE has no dispersion term, so can put a state that dispersion binds, as it does a large adsorbed molecule, far too high. The methods' agreement is therefore also counted without it. A value “on a cluster” is a hybrid's on the slab, corrected to the named method on a cluster that is cut from it, and so isn't independent of that hybrid's."}, {"for": ["hydroxylated α-Al₂O₃(0001), with 15.3 bridging OH per nm²"], "about": "Plane-wave PAW DFT on slabs in VASP 6.6.1, with no zero-point terms. A learned potential proposed the structures, r²SCAN+rVV10 converged them, and any other method is a single point on those. This sort of step missed our check against measurements. Against 4 measured apparent activation energies, of silanes with silica's OH and of water with Al–CH₃, with zero-point terms added, r²SCAN+rVV10 was off by 0.27 eV on average (31% of their mean size), and too low in 2. On the same structures the error was 0.26 eV (30%) in HSE06-D3(BJ), 0.28 eV (33%) in rev-vdW-DF2, 0.48 eV (56%) in RPBE. Of 5 differences over 0.3 eV between those cases, r²SCAN+rVV10 had the right sign in 3, and was off by 0.45 eV (55%) on average. One reference was measured in supercritical CO₂, and one is our slope through two measured rates. No barrier of a metal precursor, or on a nitride, was checked. As a rough test of energies, one molecule's ligand exchanges in r²SCAN+rVV10 released this share of a whole cycle's measured heat, which includes the film's condensation: 72% for Al₂O₃. These checks, and any counts of repeated searches, are from calculations in our DFT code, another code. On our DFT code's structures for 81 cases, VASP's barriers and energies differed from that code's by a mean 0.016 eV in r²SCAN+rVV10 (1.4% of their mean size), by 0.009 eV or less in HSE06-D3(BJ) and RPBE (under 1%), and by 0.031 eV in rev-vdW-DF2 (3%). In the 38 quickest of 64 cases that were repeated whole, r²SCAN+rVV10's values differed by a median 0.013 eV (1%). But three of those searches ended with another path or site, and had values up to fourfold, or 1.5 eV, apart. RPBE has no dispersion term, so can put a state that dispersion binds, as it does a large adsorbed molecule, far too high. The methods' agreement is therefore also counted without it."}, {"for": ["α-cristobalite SiO₂(101) with 4.9 single silanols per nm²", "β-Si₃N₄(0001) with 6.0 NH₂ and 6.0 NH per nm²"], "about": "Plane-wave PAW DFT on slabs in VASP 6.6.1, with no zero-point terms. A learned potential proposed the structures, r²SCAN+rVV10 converged them, and any other method is a single point on those. This sort of step missed our check against measurements. Against 4 measured apparent activation energies, of silanes with silica's OH and of water with Al–CH₃, with zero-point terms added, r²SCAN+rVV10 was off by 0.27 eV on average (31% of their mean size), and too low in 2. On the same structures the error was 0.26 eV (30%) in HSE06-D3(BJ), 0.28 eV (33%) in rev-vdW-DF2, 0.48 eV (56%) in RPBE. Of 5 differences over 0.3 eV between those cases, r²SCAN+rVV10 had the right sign in 3, and was off by 0.45 eV (55%) on average. One reference was measured in supercritical CO₂, and one is our slope through two measured rates. No barrier of a metal precursor, or on a nitride, was checked. As a rough test of energies, one molecule's ligand exchanges in r²SCAN+rVV10 released this share of a whole cycle's measured heat, which includes the film's condensation: 72% for Al₂O₃. These checks, and any counts of repeated searches, are from calculations in our DFT code, another code. On our DFT code's structures for 81 cases, VASP's barriers and energies differed from that code's by a mean 0.016 eV in r²SCAN+rVV10 (1.4% of their mean size), by 0.009 eV or less in HSE06-D3(BJ) and RPBE (under 1%), and by 0.031 eV in rev-vdW-DF2 (3%). In the 38 quickest of 64 cases that were repeated whole, r²SCAN+rVV10's values differed by a median 0.013 eV (1%). But three of those searches ended with another path or site, and had values up to fourfold, or 1.5 eV, apart. RPBE has no dispersion term, so can put a state that dispersion binds, as it does a large adsorbed molecule, far too high. The methods' agreement is therefore also counted without it. A value “on a cluster” is a hybrid's on the slab, corrected to the named method on a cluster that is cut from it, and so isn't independent of that hybrid's."}], "members": [{"member": "Si(100)-(2×1), with one H on each dimer atom", "r²SCAN+rVV10": 2.04, "HSE06-D3(BJ)": 1.97, "rev-vdW-DF2": 1.92, "RPBE": 2.38, "ωB97M-V on a cluster": 2.18}, {"member": "hydroxylated α-Al₂O₃(0001), with 15.3 bridging OH per nm²", "r²SCAN+rVV10": 0.74, "HSE06-D3(BJ)": 0.77, "rev-vdW-DF2": 0.59, "RPBE": 1.34}, {"member": "α-cristobalite SiO₂(101) with 4.9 single silanols per nm²", "note": "Its own record lists a doubt.", "r²SCAN+rVV10": 1.1, "HSE06-D3(BJ)": 1.22, "rev-vdW-DF2": 1.02, "RPBE": 1.58, "ωB97M-V on a cluster": 1.26}, {"member": "β-Si₃N₄(0001) with 6.0 NH₂ and 6.0 NH per nm²", "note": "Its own record lists a doubt.", "r²SCAN+rVV10": 1.09, "CCSD(T) on a cluster": 1.27, "HSE06-D3(BJ)": 1.13, "rev-vdW-DF2": 1.03, "RPBE": 1.65, "ωB97M-V on a cluster": 1.21}], "agreement": {"margin": 0.03, "all methods but RPBE and ωB97M-V on a cluster and CCSD(T) on a cluster": {"on_each_member's_sign": {"agree": 4, "disagree": 0}, "on_each_pair's_order": {"agree": 5, "disagree": 0, "too_close_to_tell": 1}}, "all methods": {"on_each_member's_sign": {"agree": 4, "disagree": 0}, "on_each_pair's_order": {"agree": 5, "disagree": 1}}, "HSE06-D3(BJ) against r²SCAN+rVV10": {"on_each_member's_sign": {"agree": 4, "disagree": 0}, "on_each_pair's_order": {"agree": 5, "disagree": 0, "too_close_to_tell": 1}, "mean_difference": 0.03, "mean_absolute_difference_as_percent_of_the_mean_size": 5.2, "mean_absolute_difference_in_changes_between_members_as_percent_of_their_mean_size": 14.8}, "rev-vdW-DF2 against r²SCAN+rVV10": {"on_each_member's_sign": {"agree": 4, "disagree": 0}, "on_each_pair's_order": {"agree": 5, "disagree": 0, "too_close_to_tell": 1}, "mean_difference": -0.103, "mean_absolute_difference_as_percent_of_the_mean_size": 8.2, "mean_absolute_difference_in_changes_between_members_as_percent_of_their_mean_size": 7.9}, "RPBE against r²SCAN+rVV10": {"on_each_member's_sign": {"agree": 4, "disagree": 0}, "on_each_pair's_order": {"agree": 5, "disagree": 0, "too_close_to_tell": 1}, "mean_difference": 0.495, "mean_absolute_difference_as_percent_of_the_mean_size": 39.8, "mean_absolute_difference_in_changes_between_members_as_percent_of_their_mean_size": 22.0}, "ωB97M-V on a cluster against r²SCAN+rVV10": {"on_each_member's_sign": {"agree": 3, "disagree": 0}, "on_each_pair's_order": {"agree": 2, "disagree": 0, "too_close_to_tell": 1}, "mean_difference": 0.14, "mean_absolute_difference_as_percent_of_the_mean_size": 9.9, "mean_absolute_difference_in_changes_between_members_as_percent_of_their_mean_size": 4.2}}}, {"quantity": "the largest rise on the whole way from the reactants to the products, any desorption included, in eV", "methods_and_checks": [{"for": ["Si(100)-(2×1), with one H on each dimer atom"], "about": "Plane-wave PAW DFT on slabs in VASP 6.6.1, with no zero-point terms. A learned potential proposed the structures, r²SCAN+rVV10 converged them, and any other method is a single point on those. This sort of step hasn't been checked against measurements. Where 17 of our saddles' energies from the gas were set against experiments, mostly for small molecules on silicon and metals, r²SCAN+rVV10 was off by 0.38 eV on average (70% of their mean size), and too low in 16. On the same structures the error was 0.30 eV (55%) in rev-vdW-DF2, 0.28 eV (51%) in RPBE. These checks, and any counts of repeated searches, are from calculations in our DFT code, another code. On our DFT code's structures for 81 cases, VASP's barriers and energies differed from that code's by a mean 0.016 eV in r²SCAN+rVV10 (1.4% of their mean size), by 0.009 eV or less in HSE06-D3(BJ) and RPBE (under 1%), and by 0.031 eV in rev-vdW-DF2 (3%). In the 38 quickest of 64 cases that were repeated whole, r²SCAN+rVV10's values differed by a median 0.013 eV (1%). But three of those searches ended with another path or site, and had values up to fourfold, or 1.5 eV, apart. RPBE has no dispersion term, so can put a state that dispersion binds, as it does a large adsorbed molecule, far too high. The methods' agreement is therefore also counted without it. A value “on a cluster” is a hybrid's on the slab, corrected to the named method on a cluster that is cut from it, and so isn't independent of that hybrid's."}, {"for": ["hydroxylated α-Al₂O₃(0001), with 15.3 bridging OH per nm²"], "about": "Plane-wave PAW DFT on slabs in VASP 6.6.1, with no zero-point terms. A learned potential proposed the structures, r²SCAN+rVV10 converged them, and any other method is a single point on those. This sort of step missed our check against measurements. Against 4 measured apparent activation energies, of silanes with silica's OH and of water with Al–CH₃, with zero-point terms added, r²SCAN+rVV10 was off by 0.27 eV on average (31% of their mean size), and too low in 2. On the same structures the error was 0.26 eV (30%) in HSE06-D3(BJ), 0.28 eV (33%) in rev-vdW-DF2, 0.48 eV (56%) in RPBE. Of 5 differences over 0.3 eV between those cases, r²SCAN+rVV10 had the right sign in 3, and was off by 0.45 eV (55%) on average. One reference was measured in supercritical CO₂, and one is our slope through two measured rates. No barrier of a metal precursor, or on a nitride, was checked. As a rough test of energies, one molecule's ligand exchanges in r²SCAN+rVV10 released this share of a whole cycle's measured heat, which includes the film's condensation: 72% for Al₂O₃. These checks, and any counts of repeated searches, are from calculations in our DFT code, another code. On our DFT code's structures for 81 cases, VASP's barriers and energies differed from that code's by a mean 0.016 eV in r²SCAN+rVV10 (1.4% of their mean size), by 0.009 eV or less in HSE06-D3(BJ) and RPBE (under 1%), and by 0.031 eV in rev-vdW-DF2 (3%). In the 38 quickest of 64 cases that were repeated whole, r²SCAN+rVV10's values differed by a median 0.013 eV (1%). But three of those searches ended with another path or site, and had values up to fourfold, or 1.5 eV, apart. RPBE has no dispersion term, so can put a state that dispersion binds, as it does a large adsorbed molecule, far too high. The methods' agreement is therefore also counted without it."}, {"for": ["α-cristobalite SiO₂(101) with 4.9 single silanols per nm²", "β-Si₃N₄(0001) with 6.0 NH₂ and 6.0 NH per nm²"], "about": "Plane-wave PAW DFT on slabs in VASP 6.6.1, with no zero-point terms. A learned potential proposed the structures, r²SCAN+rVV10 converged them, and any other method is a single point on those. This sort of step missed our check against measurements. Against 4 measured apparent activation energies, of silanes with silica's OH and of water with Al–CH₃, with zero-point terms added, r²SCAN+rVV10 was off by 0.27 eV on average (31% of their mean size), and too low in 2. On the same structures the error was 0.26 eV (30%) in HSE06-D3(BJ), 0.28 eV (33%) in rev-vdW-DF2, 0.48 eV (56%) in RPBE. Of 5 differences over 0.3 eV between those cases, r²SCAN+rVV10 had the right sign in 3, and was off by 0.45 eV (55%) on average. One reference was measured in supercritical CO₂, and one is our slope through two measured rates. No barrier of a metal precursor, or on a nitride, was checked. As a rough test of energies, one molecule's ligand exchanges in r²SCAN+rVV10 released this share of a whole cycle's measured heat, which includes the film's condensation: 72% for Al₂O₃. These checks, and any counts of repeated searches, are from calculations in our DFT code, another code. On our DFT code's structures for 81 cases, VASP's barriers and energies differed from that code's by a mean 0.016 eV in r²SCAN+rVV10 (1.4% of their mean size), by 0.009 eV or less in HSE06-D3(BJ) and RPBE (under 1%), and by 0.031 eV in rev-vdW-DF2 (3%). In the 38 quickest of 64 cases that were repeated whole, r²SCAN+rVV10's values differed by a median 0.013 eV (1%). But three of those searches ended with another path or site, and had values up to fourfold, or 1.5 eV, apart. RPBE has no dispersion term, so can put a state that dispersion binds, as it does a large adsorbed molecule, far too high. The methods' agreement is therefore also counted without it. A value “on a cluster” is a hybrid's on the slab, corrected to the named method on a cluster that is cut from it, and so isn't independent of that hybrid's."}], "members": [{"member": "Si(100)-(2×1), with one H on each dimer atom", "r²SCAN+rVV10": 2.04, "HSE06-D3(BJ)": 1.97, "rev-vdW-DF2": 1.92, "RPBE": 2.69, "ωB97M-V on a cluster": 2.18}, {"member": "hydroxylated α-Al₂O₃(0001), with 15.3 bridging OH per nm²", "r²SCAN+rVV10": 0.75, "HSE06-D3(BJ)": 0.77, "rev-vdW-DF2": 0.71, "RPBE": 1.76}, {"member": "α-cristobalite SiO₂(101) with 4.9 single silanols per nm²", "note": "Its own record lists a doubt.", "r²SCAN+rVV10": 1.1, "HSE06-D3(BJ)": 1.22, "rev-vdW-DF2": 1.02, "RPBE": 1.58, "ωB97M-V on a cluster": 1.26}, {"member": "β-Si₃N₄(0001) with 6.0 NH₂ and 6.0 NH per nm²", "note": "Its own record lists a doubt.", "r²SCAN+rVV10": 1.09, "CCSD(T) on a cluster": 1.27, "HSE06-D3(BJ)": 1.13, "rev-vdW-DF2": 1.03, "RPBE": 1.9, "ωB97M-V on a cluster": 1.21}], "agreement": {"margin": 0.03, "all methods but RPBE and ωB97M-V on a cluster and CCSD(T) on a cluster": {"on_each_member's_sign": {"agree": 4, "disagree": 0}, "on_each_pair's_order": {"agree": 5, "disagree": 0, "too_close_to_tell": 1}}, "all methods": {"on_each_member's_sign": {"agree": 4, "disagree": 0}, "on_each_pair's_order": {"agree": 4, "disagree": 2}}, "HSE06-D3(BJ) against r²SCAN+rVV10": {"on_each_member's_sign": {"agree": 4, "disagree": 0}, "on_each_pair's_order": {"agree": 5, "disagree": 0, "too_close_to_tell": 1}, "mean_difference": 0.0275, "mean_absolute_difference_as_percent_of_the_mean_size": 5.0, "mean_absolute_difference_in_changes_between_members_as_percent_of_their_mean_size": 15.2}, "rev-vdW-DF2 against r²SCAN+rVV10": {"on_each_member's_sign": {"agree": 4, "disagree": 0}, "on_each_pair's_order": {"agree": 5, "disagree": 0, "too_close_to_tell": 1}, "mean_difference": -0.075, "mean_absolute_difference_as_percent_of_the_mean_size": 6.0, "mean_absolute_difference_in_changes_between_members_as_percent_of_their_mean_size": 6.7}, "RPBE against r²SCAN+rVV10": {"on_each_member's_sign": {"agree": 4, "disagree": 0}, "on_each_pair's_order": {"agree": 4, "disagree": 1, "too_close_to_tell": 1}, "mean_difference": 0.737, "mean_absolute_difference_as_percent_of_the_mean_size": 59.2, "mean_absolute_difference_in_changes_between_members_as_percent_of_their_mean_size": 45.1}, "ωB97M-V on a cluster against r²SCAN+rVV10": {"on_each_member's_sign": {"agree": 3, "disagree": 0}, "on_each_pair's_order": {"agree": 2, "disagree": 0, "too_close_to_tell": 1}, "mean_difference": 0.14, "mean_absolute_difference_as_percent_of_the_mean_size": 9.9, "mean_absolute_difference_in_changes_between_members_as_percent_of_their_mean_size": 4.2}}}, {"quantity": "the saddle's energy from the gas, in eV", "methods_and_checks": [{"for": ["Si(100)-(2×1), with one H on each dimer atom"], "about": "Plane-wave PAW DFT on slabs in VASP 6.6.1, with no zero-point terms. A learned potential proposed the structures, r²SCAN+rVV10 converged them, and any other method is a single point on those. This sort of step hasn't been checked against measurements. Where 17 of our saddles' energies from the gas were set against experiments, mostly for small molecules on silicon and metals, r²SCAN+rVV10 was off by 0.38 eV on average (70% of their mean size), and too low in 16. On the same structures the error was 0.30 eV (55%) in rev-vdW-DF2, 0.28 eV (51%) in RPBE. These checks, and any counts of repeated searches, are from calculations in our DFT code, another code. On our DFT code's structures for 81 cases, VASP's barriers and energies differed from that code's by a mean 0.016 eV in r²SCAN+rVV10 (1.4% of their mean size), by 0.009 eV or less in HSE06-D3(BJ) and RPBE (under 1%), and by 0.031 eV in rev-vdW-DF2 (3%). In the 38 quickest of 64 cases that were repeated whole, r²SCAN+rVV10's values differed by a median 0.013 eV (1%). But three of those searches ended with another path or site, and had values up to fourfold, or 1.5 eV, apart. RPBE has no dispersion term, so can put a state that dispersion binds, as it does a large adsorbed molecule, far too high. The methods' agreement is therefore also counted without it. A value “on a cluster” is a hybrid's on the slab, corrected to the named method on a cluster that is cut from it, and so isn't independent of that hybrid's."}, {"for": ["hydroxylated α-Al₂O₃(0001), with 15.3 bridging OH per nm²"], "about": "Plane-wave PAW DFT on slabs in VASP 6.6.1, with no zero-point terms. A learned potential proposed the structures, r²SCAN+rVV10 converged them, and any other method is a single point on those. This sort of step missed our check against measurements. Against 4 measured apparent activation energies, of silanes with silica's OH and of water with Al–CH₃, with zero-point terms added, r²SCAN+rVV10 was off by 0.27 eV on average (31% of their mean size), and too low in 2. On the same structures the error was 0.26 eV (30%) in HSE06-D3(BJ), 0.28 eV (33%) in rev-vdW-DF2, 0.48 eV (56%) in RPBE. Of 5 differences over 0.3 eV between those cases, r²SCAN+rVV10 had the right sign in 3, and was off by 0.45 eV (55%) on average. One reference was measured in supercritical CO₂, and one is our slope through two measured rates. No barrier of a metal precursor, or on a nitride, was checked. As a rough test of energies, one molecule's ligand exchanges in r²SCAN+rVV10 released this share of a whole cycle's measured heat, which includes the film's condensation: 72% for Al₂O₃. These checks, and any counts of repeated searches, are from calculations in our DFT code, another code. On our DFT code's structures for 81 cases, VASP's barriers and energies differed from that code's by a mean 0.016 eV in r²SCAN+rVV10 (1.4% of their mean size), by 0.009 eV or less in HSE06-D3(BJ) and RPBE (under 1%), and by 0.031 eV in rev-vdW-DF2 (3%). In the 38 quickest of 64 cases that were repeated whole, r²SCAN+rVV10's values differed by a median 0.013 eV (1%). But three of those searches ended with another path or site, and had values up to fourfold, or 1.5 eV, apart. RPBE has no dispersion term, so can put a state that dispersion binds, as it does a large adsorbed molecule, far too high. The methods' agreement is therefore also counted without it."}, {"for": ["α-cristobalite SiO₂(101) with 4.9 single silanols per nm²", "β-Si₃N₄(0001) with 6.0 NH₂ and 6.0 NH per nm²"], "about": "Plane-wave PAW DFT on slabs in VASP 6.6.1, with no zero-point terms. A learned potential proposed the structures, r²SCAN+rVV10 converged them, and any other method is a single point on those. This sort of step missed our check against measurements. Against 4 measured apparent activation energies, of silanes with silica's OH and of water with Al–CH₃, with zero-point terms added, r²SCAN+rVV10 was off by 0.27 eV on average (31% of their mean size), and too low in 2. On the same structures the error was 0.26 eV (30%) in HSE06-D3(BJ), 0.28 eV (33%) in rev-vdW-DF2, 0.48 eV (56%) in RPBE. Of 5 differences over 0.3 eV between those cases, r²SCAN+rVV10 had the right sign in 3, and was off by 0.45 eV (55%) on average. One reference was measured in supercritical CO₂, and one is our slope through two measured rates. No barrier of a metal precursor, or on a nitride, was checked. As a rough test of energies, one molecule's ligand exchanges in r²SCAN+rVV10 released this share of a whole cycle's measured heat, which includes the film's condensation: 72% for Al₂O₃. These checks, and any counts of repeated searches, are from calculations in our DFT code, another code. On our DFT code's structures for 81 cases, VASP's barriers and energies differed from that code's by a mean 0.016 eV in r²SCAN+rVV10 (1.4% of their mean size), by 0.009 eV or less in HSE06-D3(BJ) and RPBE (under 1%), and by 0.031 eV in rev-vdW-DF2 (3%). In the 38 quickest of 64 cases that were repeated whole, r²SCAN+rVV10's values differed by a median 0.013 eV (1%). But three of those searches ended with another path or site, and had values up to fourfold, or 1.5 eV, apart. RPBE has no dispersion term, so can put a state that dispersion binds, as it does a large adsorbed molecule, far too high. The methods' agreement is therefore also counted without it. A value “on a cluster” is a hybrid's on the slab, corrected to the named method on a cluster that is cut from it, and so isn't independent of that hybrid's."}], "members": [{"member": "Si(100)-(2×1), with one H on each dimer atom", "r²SCAN+rVV10": 1.63, "HSE06-D3(BJ)": 1.45, "rev-vdW-DF2": 1.49, "RPBE": 2.69, "ωB97M-V on a cluster": 1.69}, {"member": "hydroxylated α-Al₂O₃(0001), with 15.3 bridging OH per nm²", "r²SCAN+rVV10": -0.14, "HSE06-D3(BJ)": -0.12, "rev-vdW-DF2": -0.17, "RPBE": 1.76}, {"member": "α-cristobalite SiO₂(101) with 4.9 single silanols per nm²", "note": "Its own record lists a doubt.", "r²SCAN+rVV10": -0.03, "HSE06-D3(BJ)": 0.08, "rev-vdW-DF2": 0.0, "RPBE": 1.6, "ωB97M-V on a cluster": 0.12}, {"member": "β-Si₃N₄(0001) with 6.0 NH₂ and 6.0 NH per nm²", "note": "Its own record lists a doubt.", "r²SCAN+rVV10": 0.39, "CCSD(T) on a cluster": 0.56, "HSE06-D3(BJ)": 0.41, "rev-vdW-DF2": 0.41, "RPBE": 1.9, "ωB97M-V on a cluster": 0.51}], "agreement": {"margin": 0.03, "all methods but RPBE and ωB97M-V on a cluster and CCSD(T) on a cluster": {"on_each_member's_sign": {"agree": 3, "disagree": 0, "too_close_to_tell": 1}, "on_each_pair's_order": {"agree": 6, "disagree": 0}}, "all methods": {"on_each_member's_sign": {"agree": 2, "disagree": 1, "too_close_to_tell": 1}, "on_each_pair's_order": {"agree": 5, "disagree": 1}}, "HSE06-D3(BJ) against r²SCAN+rVV10": {"on_each_member's_sign": {"agree": 3, "disagree": 0, "too_close_to_tell": 1}, "on_each_pair's_order": {"agree": 6, "disagree": 0}, "mean_difference": -0.0075, "mean_absolute_difference_as_percent_of_the_mean_size": 15.1, "mean_absolute_difference_in_changes_between_members_as_percent_of_their_mean_size": 15.2}, "rev-vdW-DF2 against r²SCAN+rVV10": {"on_each_member's_sign": {"agree": 3, "disagree": 0, "too_close_to_tell": 1}, "on_each_pair's_order": {"agree": 6, "disagree": 0}, "mean_difference": -0.03, "mean_absolute_difference_as_percent_of_the_mean_size": 10.0, "mean_absolute_difference_in_changes_between_members_as_percent_of_their_mean_size": 9.8}, "RPBE against r²SCAN+rVV10": {"on_each_member's_sign": {"agree": 2, "disagree": 1, "too_close_to_tell": 1}, "on_each_pair's_order": {"agree": 5, "disagree": 1}, "mean_difference": 1.52, "mean_absolute_difference_as_percent_of_the_mean_size": 278.5, "mean_absolute_difference_in_changes_between_members_as_percent_of_their_mean_size": 46.1}, "ωB97M-V on a cluster against r²SCAN+rVV10": {"on_each_member's_sign": {"agree": 2, "disagree": 0, "too_close_to_tell": 1}, "on_each_pair's_order": {"agree": 3, "disagree": 0}, "mean_difference": 0.11, "mean_absolute_difference_as_percent_of_the_mean_size": 16.1, "mean_absolute_difference_in_changes_between_members_as_percent_of_their_mean_size": 5.4}}}, {"quantity": "the adsorption energy, in eV", "methods_and_checks": [{"for": ["Si(100)-(2×1), with one H on each dimer atom"], "about": "Plane-wave PAW DFT on slabs in VASP 6.6.1, with no zero-point terms. A learned potential proposed the structures, r²SCAN+rVV10 converged them, and any other method is a single point on those. This sort of step hasn't been checked against measurements. Where 17 of our saddles' energies from the gas were set against experiments, mostly for small molecules on silicon and metals, r²SCAN+rVV10 was off by 0.38 eV on average (70% of their mean size), and too low in 16. On the same structures the error was 0.30 eV (55%) in rev-vdW-DF2, 0.28 eV (51%) in RPBE. These checks, and any counts of repeated searches, are from calculations in our DFT code, another code. On our DFT code's structures for 81 cases, VASP's barriers and energies differed from that code's by a mean 0.016 eV in r²SCAN+rVV10 (1.4% of their mean size), by 0.009 eV or less in HSE06-D3(BJ) and RPBE (under 1%), and by 0.031 eV in rev-vdW-DF2 (3%). In the 38 quickest of 64 cases that were repeated whole, r²SCAN+rVV10's values differed by a median 0.013 eV (1%). But three of those searches ended with another path or site, and had values up to fourfold, or 1.5 eV, apart. RPBE has no dispersion term, so can put a state that dispersion binds, as it does a large adsorbed molecule, far too high. The methods' agreement is therefore also counted without it. A value “on a cluster” is a hybrid's on the slab, corrected to the named method on a cluster that is cut from it, and so isn't independent of that hybrid's."}, {"for": ["hydroxylated α-Al₂O₃(0001), with 15.3 bridging OH per nm²"], "about": "Plane-wave PAW DFT on slabs in VASP 6.6.1, with no zero-point terms. A learned potential proposed the structures, r²SCAN+rVV10 converged them, and any other method is a single point on those. This sort of step missed our check against measurements. Against 4 measured apparent activation energies, of silanes with silica's OH and of water with Al–CH₃, with zero-point terms added, r²SCAN+rVV10 was off by 0.27 eV on average (31% of their mean size), and too low in 2. On the same structures the error was 0.26 eV (30%) in HSE06-D3(BJ), 0.28 eV (33%) in rev-vdW-DF2, 0.48 eV (56%) in RPBE. Of 5 differences over 0.3 eV between those cases, r²SCAN+rVV10 had the right sign in 3, and was off by 0.45 eV (55%) on average. One reference was measured in supercritical CO₂, and one is our slope through two measured rates. No barrier of a metal precursor, or on a nitride, was checked. As a rough test of energies, one molecule's ligand exchanges in r²SCAN+rVV10 released this share of a whole cycle's measured heat, which includes the film's condensation: 72% for Al₂O₃. These checks, and any counts of repeated searches, are from calculations in our DFT code, another code. On our DFT code's structures for 81 cases, VASP's barriers and energies differed from that code's by a mean 0.016 eV in r²SCAN+rVV10 (1.4% of their mean size), by 0.009 eV or less in HSE06-D3(BJ) and RPBE (under 1%), and by 0.031 eV in rev-vdW-DF2 (3%). In the 38 quickest of 64 cases that were repeated whole, r²SCAN+rVV10's values differed by a median 0.013 eV (1%). But three of those searches ended with another path or site, and had values up to fourfold, or 1.5 eV, apart. RPBE has no dispersion term, so can put a state that dispersion binds, as it does a large adsorbed molecule, far too high. The methods' agreement is therefore also counted without it."}, {"for": ["α-cristobalite SiO₂(101) with 4.9 single silanols per nm²", "β-Si₃N₄(0001) with 6.0 NH₂ and 6.0 NH per nm²"], "about": "Plane-wave PAW DFT on slabs in VASP 6.6.1, with no zero-point terms. A learned potential proposed the structures, r²SCAN+rVV10 converged them, and any other method is a single point on those. This sort of step missed our check against measurements. Against 4 measured apparent activation energies, of silanes with silica's OH and of water with Al–CH₃, with zero-point terms added, r²SCAN+rVV10 was off by 0.27 eV on average (31% of their mean size), and too low in 2. On the same structures the error was 0.26 eV (30%) in HSE06-D3(BJ), 0.28 eV (33%) in rev-vdW-DF2, 0.48 eV (56%) in RPBE. Of 5 differences over 0.3 eV between those cases, r²SCAN+rVV10 had the right sign in 3, and was off by 0.45 eV (55%) on average. One reference was measured in supercritical CO₂, and one is our slope through two measured rates. No barrier of a metal precursor, or on a nitride, was checked. As a rough test of energies, one molecule's ligand exchanges in r²SCAN+rVV10 released this share of a whole cycle's measured heat, which includes the film's condensation: 72% for Al₂O₃. These checks, and any counts of repeated searches, are from calculations in our DFT code, another code. On our DFT code's structures for 81 cases, VASP's barriers and energies differed from that code's by a mean 0.016 eV in r²SCAN+rVV10 (1.4% of their mean size), by 0.009 eV or less in HSE06-D3(BJ) and RPBE (under 1%), and by 0.031 eV in rev-vdW-DF2 (3%). In the 38 quickest of 64 cases that were repeated whole, r²SCAN+rVV10's values differed by a median 0.013 eV (1%). But three of those searches ended with another path or site, and had values up to fourfold, or 1.5 eV, apart. RPBE has no dispersion term, so can put a state that dispersion binds, as it does a large adsorbed molecule, far too high. The methods' agreement is therefore also counted without it. A value “on a cluster” is a hybrid's on the slab, corrected to the named method on a cluster that is cut from it, and so isn't independent of that hybrid's."}], "members": [{"member": "Si(100)-(2×1), with one H on each dimer atom", "r²SCAN+rVV10": -0.42, "HSE06-D3(BJ)": -0.52, "rev-vdW-DF2": -0.44, "RPBE": 0.31, "ωB97M-V on a cluster": -0.49}, {"member": "hydroxylated α-Al₂O₃(0001), with 15.3 bridging OH per nm²", "r²SCAN+rVV10": -0.87, "HSE06-D3(BJ)": -0.89, "rev-vdW-DF2": -0.76, "RPBE": 0.43}, {"member": "α-cristobalite SiO₂(101) with 4.9 single silanols per nm²", "note": "Its own record lists a doubt.", "r²SCAN+rVV10": -1.12, "HSE06-D3(BJ)": -1.14, "rev-vdW-DF2": -1.02, "RPBE": 0.02, "ωB97M-V on a cluster": -1.14}, {"member": "β-Si₃N₄(0001) with 6.0 NH₂ and 6.0 NH per nm²", "note": "Its own record lists a doubt.", "r²SCAN+rVV10": -0.7, "CCSD(T) on a cluster": -0.7, "HSE06-D3(BJ)": -0.72, "rev-vdW-DF2": -0.62, "RPBE": 0.25, "ωB97M-V on a cluster": -0.71}], "agreement": {"margin": 0.03, "all methods but RPBE and ωB97M-V on a cluster and CCSD(T) on a cluster": {"on_each_member's_sign": {"agree": 4, "disagree": 0}, "on_each_pair's_order": {"agree": 6, "disagree": 0}}, "all methods": {"on_each_member's_sign": {"agree": 0, "disagree": 3, "too_close_to_tell": 1}, "on_each_pair's_order": {"agree": 4, "disagree": 2}}, "HSE06-D3(BJ) against r²SCAN+rVV10": {"on_each_member's_sign": {"agree": 4, "disagree": 0}, "on_each_pair's_order": {"agree": 6, "disagree": 0}, "mean_difference": -0.04, "mean_absolute_difference_as_percent_of_the_mean_size": 5.1, "mean_absolute_difference_in_changes_between_members_as_percent_of_their_mean_size": 10.6}, "rev-vdW-DF2 against r²SCAN+rVV10": {"on_each_member's_sign": {"agree": 4, "disagree": 0}, "on_each_pair's_order": {"agree": 6, "disagree": 0}, "mean_difference": 0.0675, "mean_absolute_difference_as_percent_of_the_mean_size": 10.0, "mean_absolute_difference_in_changes_between_members_as_percent_of_their_mean_size": 18.1}, "RPBE against r²SCAN+rVV10": {"on_each_member's_sign": {"agree": 0, "disagree": 3, "too_close_to_tell": 1}, "on_each_pair's_order": {"agree": 4, "disagree": 2}, "mean_difference": 1.03, "mean_absolute_difference_as_percent_of_the_mean_size": 132.5, "mean_absolute_difference_in_changes_between_members_as_percent_of_their_mean_size": 83.7}, "ωB97M-V on a cluster against r²SCAN+rVV10": {"on_each_member's_sign": {"agree": 3, "disagree": 0}, "on_each_pair's_order": {"agree": 3, "disagree": 0}, "mean_difference": -0.0333, "mean_absolute_difference_as_percent_of_the_mean_size": 4.5, "mean_absolute_difference_in_changes_between_members_as_percent_of_their_mean_size": 8.6}}}, {"quantity": "the reaction energy, in eV", "methods_and_checks": [{"for": ["Si(100)-(2×1), with one H on each dimer atom"], "about": "Plane-wave PAW DFT on slabs in VASP 6.6.1, with no zero-point terms. A learned potential proposed the structures, r²SCAN+rVV10 converged them, and any other method is a single point on those. This sort of step hasn't been checked against measurements. Where 17 of our saddles' energies from the gas were set against experiments, mostly for small molecules on silicon and metals, r²SCAN+rVV10 was off by 0.38 eV on average (70% of their mean size), and too low in 16. On the same structures the error was 0.30 eV (55%) in rev-vdW-DF2, 0.28 eV (51%) in RPBE. These checks, and any counts of repeated searches, are from calculations in our DFT code, another code. On our DFT code's structures for 81 cases, VASP's barriers and energies differed from that code's by a mean 0.016 eV in r²SCAN+rVV10 (1.4% of their mean size), by 0.009 eV or less in HSE06-D3(BJ) and RPBE (under 1%), and by 0.031 eV in rev-vdW-DF2 (3%). In the 38 quickest of 64 cases that were repeated whole, r²SCAN+rVV10's values differed by a median 0.013 eV (1%). But three of those searches ended with another path or site, and had values up to fourfold, or 1.5 eV, apart. RPBE has no dispersion term, so can put a state that dispersion binds, as it does a large adsorbed molecule, far too high. The methods' agreement is therefore also counted without it. A value “on a cluster” is a hybrid's on the slab, corrected to the named method on a cluster that is cut from it, and so isn't independent of that hybrid's."}, {"for": ["hydroxylated α-Al₂O₃(0001), with 15.3 bridging OH per nm²"], "about": "Plane-wave PAW DFT on slabs in VASP 6.6.1, with no zero-point terms. A learned potential proposed the structures, r²SCAN+rVV10 converged them, and any other method is a single point on those. This sort of step missed our check against measurements. Against 4 measured apparent activation energies, of silanes with silica's OH and of water with Al–CH₃, with zero-point terms added, r²SCAN+rVV10 was off by 0.27 eV on average (31% of their mean size), and too low in 2. On the same structures the error was 0.26 eV (30%) in HSE06-D3(BJ), 0.28 eV (33%) in rev-vdW-DF2, 0.48 eV (56%) in RPBE. Of 5 differences over 0.3 eV between those cases, r²SCAN+rVV10 had the right sign in 3, and was off by 0.45 eV (55%) on average. One reference was measured in supercritical CO₂, and one is our slope through two measured rates. No barrier of a metal precursor, or on a nitride, was checked. As a rough test of energies, one molecule's ligand exchanges in r²SCAN+rVV10 released this share of a whole cycle's measured heat, which includes the film's condensation: 72% for Al₂O₃. These checks, and any counts of repeated searches, are from calculations in our DFT code, another code. On our DFT code's structures for 81 cases, VASP's barriers and energies differed from that code's by a mean 0.016 eV in r²SCAN+rVV10 (1.4% of their mean size), by 0.009 eV or less in HSE06-D3(BJ) and RPBE (under 1%), and by 0.031 eV in rev-vdW-DF2 (3%). In the 38 quickest of 64 cases that were repeated whole, r²SCAN+rVV10's values differed by a median 0.013 eV (1%). But three of those searches ended with another path or site, and had values up to fourfold, or 1.5 eV, apart. RPBE has no dispersion term, so can put a state that dispersion binds, as it does a large adsorbed molecule, far too high. The methods' agreement is therefore also counted without it."}, {"for": ["α-cristobalite SiO₂(101) with 4.9 single silanols per nm²", "β-Si₃N₄(0001) with 6.0 NH₂ and 6.0 NH per nm²"], "about": "Plane-wave PAW DFT on slabs in VASP 6.6.1, with no zero-point terms. A learned potential proposed the structures, r²SCAN+rVV10 converged them, and any other method is a single point on those. This sort of step missed our check against measurements. Against 4 measured apparent activation energies, of silanes with silica's OH and of water with Al–CH₃, with zero-point terms added, r²SCAN+rVV10 was off by 0.27 eV on average (31% of their mean size), and too low in 2. On the same structures the error was 0.26 eV (30%) in HSE06-D3(BJ), 0.28 eV (33%) in rev-vdW-DF2, 0.48 eV (56%) in RPBE. Of 5 differences over 0.3 eV between those cases, r²SCAN+rVV10 had the right sign in 3, and was off by 0.45 eV (55%) on average. One reference was measured in supercritical CO₂, and one is our slope through two measured rates. No barrier of a metal precursor, or on a nitride, was checked. As a rough test of energies, one molecule's ligand exchanges in r²SCAN+rVV10 released this share of a whole cycle's measured heat, which includes the film's condensation: 72% for Al₂O₃. These checks, and any counts of repeated searches, are from calculations in our DFT code, another code. On our DFT code's structures for 81 cases, VASP's barriers and energies differed from that code's by a mean 0.016 eV in r²SCAN+rVV10 (1.4% of their mean size), by 0.009 eV or less in HSE06-D3(BJ) and RPBE (under 1%), and by 0.031 eV in rev-vdW-DF2 (3%). In the 38 quickest of 64 cases that were repeated whole, r²SCAN+rVV10's values differed by a median 0.013 eV (1%). But three of those searches ended with another path or site, and had values up to fourfold, or 1.5 eV, apart. RPBE has no dispersion term, so can put a state that dispersion binds, as it does a large adsorbed molecule, far too high. The methods' agreement is therefore also counted without it. A value “on a cluster” is a hybrid's on the slab, corrected to the named method on a cluster that is cut from it, and so isn't independent of that hybrid's."}], "members": [{"member": "Si(100)-(2×1), with one H on each dimer atom", "r²SCAN+rVV10": 0.74, "HSE06-D3(BJ)": 0.46, "rev-vdW-DF2": 0.58, "RPBE": 1.27, "ωB97M-V on a cluster": 0.71}, {"member": "hydroxylated α-Al₂O₃(0001), with 15.3 bridging OH per nm²", "r²SCAN+rVV10": -0.65, "HSE06-D3(BJ)": -0.8, "rev-vdW-DF2": -0.61, "RPBE": 0.42}, {"member": "α-cristobalite SiO₂(101) with 4.9 single silanols per nm²", "note": "Its own record lists a doubt.", "r²SCAN+rVV10": -0.87, "HSE06-D3(BJ)": -0.97, "rev-vdW-DF2": -0.8, "RPBE": -0.2}, {"member": "β-Si₃N₄(0001) with 6.0 NH₂ and 6.0 NH per nm²", "note": "Its own record lists a doubt.", "r²SCAN+rVV10": -0.14, "HSE06-D3(BJ)": -0.27, "rev-vdW-DF2": -0.1, "RPBE": 0.66}], "agreement": {"margin": 0.03, "all methods but RPBE and ωB97M-V on a cluster": {"on_each_member's_sign": {"agree": 4, "disagree": 0}, "on_each_pair's_order": {"agree": 6, "disagree": 0}}, "all methods": {"on_each_member's_sign": {"agree": 2, "disagree": 2}, "on_each_pair's_order": {"agree": 6, "disagree": 0}}, "HSE06-D3(BJ) against r²SCAN+rVV10": {"on_each_member's_sign": {"agree": 4, "disagree": 0}, "on_each_pair's_order": {"agree": 6, "disagree": 0}, "mean_difference": -0.165, "mean_absolute_difference_as_percent_of_the_mean_size": 27.5, "mean_absolute_difference_in_changes_between_members_as_percent_of_their_mean_size": 10.5}, "rev-vdW-DF2 against r²SCAN+rVV10": {"on_each_member's_sign": {"agree": 4, "disagree": 0}, "on_each_pair's_order": {"agree": 6, "disagree": 0}, "mean_difference": -0.0025, "mean_absolute_difference_as_percent_of_the_mean_size": 12.9, "mean_absolute_difference_in_changes_between_members_as_percent_of_their_mean_size": 12.9}, "RPBE against r²SCAN+rVV10": {"on_each_member's_sign": {"agree": 2, "disagree": 2}, "on_each_pair's_order": {"agree": 6, "disagree": 0}, "mean_difference": 0.768, "mean_absolute_difference_as_percent_of_the_mean_size": 127.9, "mean_absolute_difference_in_changes_between_members_as_percent_of_their_mean_size": 32.8}}}]}